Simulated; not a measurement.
{"formula": "Ba3SrSb2O9", "space_group": "P-1", "property": "Seebeck coefficient against doping and temperature", "of": {"carriers": "electrons"}, "method": {"name": "Boltzmann equation at a constant relaxation time, on r²SCAN's bands with spin–orbit coupling", "program": "The DFT code and BoltzTraP2 26.3.1", "known_error": "In our only tests with gaps over 1 eV in r²SCAN, on three oxides and TiCoSb, whose gaps reach 2.2 eV, it fell short of all 14 measured coefficients, typically by a third. Our checks add no k-points between the lines that a note describes, so a value can occasionally be off by several times what they show, above all where many bands cross near an edge, as in a supercell."}, "notes": ["Each mass is that of one parabolic band with as many electrons and the same conductivity or Seebeck coefficient.", "The values without an axis are for grains of all orientations side by side. In so low a symmetry the axes are the conductivity's principal ones, which are found anew at each doping and temperature.", "While one sign of carrier conducts, the coefficient depends on how the relaxation time changes with energy, and not on its length. The second set of values has scattering in proportion to the density of states, which in doped crystals missed measurements by more, nearly always falling short, and sometimes had the wrong sign.", "The highest power factor is sought among the dopings of 10¹⁷ to 10²¹ per cm³ that give the coefficient the carriers' own sign, and leave the Fermi level within 0.5 eV of the gap.", "Doping only moves the Fermi level in the static crystal's bands, which is crude at 10²¹ per cm³. Phonon drag and polarons are left out, and whether the crystal can be so doped or so heated isn't calculated.", "The remaining notes are on the crystal's structure and ground state.", "The gap in r²SCAN is typically 20 to 30% too narrow, by our tests."], "caution": "Some of these results are doubtful; see the notes after them.", "structure": {"cell": {"a": 6.114, "b": 6.118, "c": 15.173, "alpha": 90.17, "beta": 91.99, "gamma": 119.79}, "sites": [["Ba", "2i", 0.0115, 1.005, 0.2498], ["Ba", "2i", 0.3087, 0.6465, 0.9067], ["Ba", "2i", 0.3567, 0.6781, 0.5976], ["Sr", "1a", 0, 0, 0], ["Sr", "1b", 0, 0, 0.5], ["Sb", "2i", 0.3087, 0.6493, 0.344], ["Sb", "2i", 0.3591, 0.6874, 0.1562], ["O", "2i", 0.0542, 0.5641, 0.2346], ["O", "2i", 0.0815, 0.327, 0.3939], ["O", "2i", 0.1761, 0.8421, 0.3981], ["O", "2i", 0.1774, 0.3999, 0.0767], ["O", "2i", 0.2756, 0.908, 0.0906], ["O", "2i", 0.3131, 0.1996, 0.891], ["O", "2i", 0.4151, 0.2602, 0.5713], ["O", "2i", 0.4378, 0.486, 0.2544], ["O", "2i", 0.5151, 0.9468, 0.2612]], "relaxed_in": "r²SCAN", "starting_structure": "a measured one from the Crystallography Open Database"}, "values": {"net_doping_per_cm3": [1e+18, 1e+19, 1e+20, 1e+21], "seebeck_coefficient_microvolt_per_K": {"300 K": [-387, -198, -61, null], "600 K": [-478, -283, -114, null], "900 K": [-532, -335, -153, null]}, "seebeck_coefficient_with_scattering_by_density_of_states_microvolt_per_K": {"300 K": [-341, -156, -35, null], "600 K": [-428, -234, -73, null], "900 K": [-478, -282, -104, null]}, "seebeck_coefficient_by_axis_microvolt_per_K": {"best conducting": {"300 K": [-388, -198, -62, null], "600 K": [-479, -284, -114, null], "900 K": [-531, -334, -152, null]}, "second": {"300 K": [-387, -198, -61, null], "600 K": [-478, -283, -114, null], "900 K": [-532, -336, -155, null]}, "third": {"300 K": [-387, -198, -61, null], "600 K": [-478, -283, -114, null], "900 K": [-532, -335, -154, null]}}, "conductivity_over_relaxation_time_1e18_per_ohm_m_s": {"300 K": [0.063, 0.62, 5.7, null], "600 K": [0.059, 0.59, 5.5, null], "900 K": [0.056, 0.56, 5.2, null]}, "conductivity_over_relaxation_time_by_axis_1e18_per_ohm_m_s": {"best conducting": {"300 K": [0.071, 0.7, 6.5, null], "600 K": [0.068, 0.67, 6.3, null], "900 K": [0.064, 0.63, 6.0, null]}, "second": {"300 K": [0.059, 0.58, 5.4, null], "600 K": [0.056, 0.56, 5.2, null], "900 K": [0.053, 0.52, 4.9, null]}, "third": {"300 K": [0.058, 0.57, 5.2, null], "600 K": [0.055, 0.54, 5.1, null], "900 K": [0.052, 0.51, 4.8, null]}}, "fermi_level_above_the_conduction_band_bottom_eV": {"300 K": [-0.05, 0.02, 0.17, null], "600 K": [-0.16, -0.03, 0.15, null], "900 K": [-0.29, -0.1, 0.13, null]}, "conductivity_mass_in_electron_masses": {"300 K": [0.45, 0.45, 0.49, null], "600 K": [0.47, 0.48, 0.51, null], "900 K": [0.5, 0.51, 0.54, null]}, "seebeck_mass_in_electron_masses": {"300 K": [0.44, 0.44, 0.45, null], "600 K": [0.44, 0.45, 0.45, null], "900 K": [0.45, 0.45, 0.45, null]}, "highest_power_factor_over_relaxation_time_1e10_W_per_m_K2_s": {"300 K": 2.7, "600 K": 7.3, "900 K": 12}, "doping_at_that_power_factor_per_cm3": {"300 K": 3e+19, "600 K": 7e+19, "900 K": 1e+20}, "seebeck_coefficient_at_that_power_factor_microvolt_per_K": {"300 K": -133, "600 K": -138, "900 K": -148}, "gap_of_these_bands_eV": 4.14}, "ground_state": {"method": "r²SCAN", "program": "dft", "energy_above_hull_meV_per_atom": 0, "magnetic_order": "none"}, "notes_on_the_results": {"notes": ["The bands have a gap of 4.14 eV, against a gap of 4.14 eV without spin–orbit coupling.", "The sums count the calculated bands' states within 1.2 eV of the band edges, with BoltzTraP2's limit on the Fermi function's argument (fd._FD_XMAX) set to 60. For the second set, our script finds the mean squared velocity at each energy in bins of 0.005 meV, on up to eight randomly shifted k-meshes.", "BoltzTraP2 interpolated the bands from 772 k-points that symmetry leaves distinct, and misses further points near the edges by about 1 meV. The crystal's lattice planes lie up to 15.2 Å apart, so each k-point near a band edge was put on a line of 16 across the zone, at right angles to those planes. As a check, the sums were repeated with lines of half as many, and with a Fourier series that is smoother from one line to the next, each time with other random shifts. That changes the given tables of Seebeck coefficients and conductivities by 2% or less, with a coefficient's size taken as at least 86 μV/K and at most 500.", "A null Seebeck coefficient at one doping is where the Fermi level would lie over 0.5 eV beyond the gap, which wasn't calculated."]}, "run_times": {"this_property": ["r²SCAN+SOC single point with band energies, 3 runs (30 atoms, 24 k-points): from 64 s (bands at 50 k-points) to 93 s (bands at 85 k-points) on 16 vCPUs (AMD EPYC), summing to 3.8 min.", "r²SCAN+SOC single point with band energies, 4 runs (30 atoms, 24 k-points): from 2.2 min to 12 min (both of those: bands at 158 k-points) on 16 vCPUs (Intel Xeon), summing to 29 min.", "BoltzTraP2, band interpolation and Boltzmann transport, 3 runs (30 atoms, 30 bands): from 33 s (388 irreducible k-points) to 95 s (772 irreducible k-points) on 4 vCPUs (AMD EPYC), summing to 3.6 min.", "Together these used 9.0 vCPU-hours."]}}